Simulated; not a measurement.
{"material": "amorphous Ga₄₈In₂₈Sn₂₄ oxide", "nominal_atomic_percent": {"Ga": 18.32, "In": 10.69, "O": 61.83, "Sn": 9.16}, "how_its_cells_were_made": "The learned potential PET-MAD-S 1.6 cooled 6 melts of about 99 atoms (starting temperature 3400 to 3900 K) at 74 to 85 K/ps, with its pressure corrected to DFT's, to 45% of their starting temperature, and then to 300 K in a few ps. VASP, in r²SCAN+rVV10 without spin, then relaxed each glass's atoms and volume at 0 K. Springs kept the hot anions from pairing. So fast a quench leaves more disorder than a real glass has, and the composition may really crystallise or unmix.", "cell": "Number 6 of 6. One cell's values scatter about the glass's.", "atoms_in_the_cell": {"Ga": 18, "In": 10, "O": 60, "Sn": 9}, "structure": {"method": "A learned potential's quench, last relaxed in r²SCAN+rVV10 by our DFT code.", "cubic_cell_side_angstrom": 10.58, "positions_angstrom": {"Ga": [[10.26, 6.39, 4.31], [2.17, 4.34, 3.12], [8.61, 1.69, 1.06], [4.67, 2.75, 4.73], [1.01, 1.38, 2.94], [2.67, 4.42, 10.51], [6.59, 7.98, 9.08], [9.16, 7.8, 6.76], [7.18, 5.49, 5.22], [1.38, 9.97, 8.09], [1.18, 8.72, 5.04], [6.67, 3.85, 2.69], [4.24, 5.66, 5.02], [4.32, 5.54, 8.11], [0.07, 5.73, 0.69], [8.71, 0.72, 9.0], [3.61, 0.15, 6.08], [9.78, 8.79, 10.31]], "In": [[3.17, 1.26, 0.4], [4.39, 6.39, 1.64], [6.3, 8.72, 5.72], [1.35, 8.56, 1.81], [2.09, 2.76, 6.43], [8.62, 5.12, 8.66], [0.34, 2.81, 8.94], [10.1, 0.67, 5.95], [6.46, 9.71, 1.04], [3.55, 8.34, 9.56]], "O": [[10.27, 4.65, 9.85], [4.68, 0.12, 1.49], [1.07, 1.23, 7.55], [1.86, 8.11, 8.29], [0.98, 6.9, 5.62], [8.15, 7.93, 10.16], [2.28, 2.65, 2.41], [5.5, 9.88, 4.05], [5.3, 4.06, 8.21], [6.24, 5.59, 2.36], [5.02, 7.13, 8.63], [7.11, 5.53, 10.08], [10.1, 9.86, 8.85], [7.66, 8.38, 2.37], [8.06, 4.4, 3.85], [0.96, 4.22, 7.37], [9.97, 2.28, 2.36], [7.3, 3.11, 1.11], [7.69, 3.17, 8.96], [0.45, 7.48, 0.18], [2.94, 10.4, 9.3], [8.68, 6.75, 5.2], [3.78, 1.62, 7.2], [10.11, 9.67, 1.34], [7.93, 4.53, 6.67], [0.41, 4.78, 3.84], [5.56, 9.5, 9.57], [9.25, 1.83, 7.5], [4.44, 4.55, 0.5], [7.99, 9.86, 4.91], [9.95, 6.6, 7.91], [2.7, 5.66, 9.12], [5.73, 2.33, 3.22], [5.61, 4.39, 4.95], [3.48, 1.07, 4.48], [9.8, 1.7, 10.22], [3.11, 3.75, 4.89], [5.82, 7.65, 0.73], [3.18, 7.98, 1.0], [3.33, 5.94, 6.61], [7.8, 0.29, 10.57], [0.12, 10.55, 3.94], [8.45, 1.98, 5.04], [2.06, 9.83, 6.24], [7.01, 0.78, 7.94], [10.23, 9.16, 6.2], [7.88, 0.52, 2.5], [7.46, 8.12, 7.41], [5.01, 1.88, 10.0], [1.72, 5.16, 1.35], [5.95, 1.79, 5.78], [2.06, 0.13, 1.9], [0.01, 8.0, 3.47], [4.89, 9.74, 6.91], [3.39, 5.78, 3.37], [2.18, 2.77, 9.97], [5.8, 6.81, 5.21], [0.62, 2.27, 4.88], [9.27, 5.93, 1.86], [2.57, 8.71, 3.71]], "Sn": [[7.55, 6.67, 1.21], [9.12, 9.49, 3.12], [1.4, 6.24, 7.53], [3.73, 10.2, 3.11], [7.4, 2.6, 7.02], [5.07, 0.56, 8.47], [9.66, 3.28, 4.04], [6.06, 3.68, 10.06], [6.87, 0.87, 4.19]]}}, "density": {"method": "The volume that VASP's r²SCAN+rVV10 gave after the learned potential's quench.", "known_error": "It was 4% from the measured density (root mean square) in 45 oxide glasses and dense films.", "g_per_cm3": 6.21}, "thermal_conductivity": {"method": "Calculated by the harmonic theory of Allen and Feldman, in r²SCAN+rVV10 without spin, by our plane-wave PAW DFT code. That relaxed the cell's atoms again at its volume, to 0.003 eV/Å, and found its force constants by perturbation theory, at 500 eV and Γ. They were interpolated to 4×4×4 wavevectors, with the long-ranged forces of the Born charges. A mode's diffusivity sums its couplings to the others by the heat flux, and we gave that sum's delta function a Gaussian's standard deviation of 1.1 meV, which is four spacings of the lower half of the modes. The modes have Bose–Einstein statistics, and the structure is frozen at every temperature. Anharmonicity, the long free paths of sound waves, any electrons' heat and a film's interfaces are left out.", "known_error": "It usually reads low, and it failed its check on films. For about 55 bulk oxide glasses at room temperature, it gave a median 0.8 of the measured value, and 0.65 to 1.1 for eight in ten. About a quarter of those were measured as diffusivities, which we multiplied by our own heat capacities. For 19 oxide and nitride films the median was 0.8 too, but that range was 0.5 to 1.6, and it predicted the changes between one laboratory's films no better than assuming none. In–Zn and In–Ga–Zn oxides read 0.45 to 0.75, and no oxide of Hf or Zr could be checked. Other temperatures are nearly unchecked, and the cold values can be much lower still, as Si₃N₄'s was at 100 K.", "at_300_k_w_per_m_k": 0.835, "along_x_y_and_z_at_300_k_w_per_m_k": [0.896, 0.83, 0.78], "by_temperature_w_per_m_k": {"100 K": 0.458, "150 K": 0.609, "200 K": 0.712, "250 K": 0.785, "300 K": 0.835, "400 K": 0.898, "500 K": 0.932, "600 K": 0.953}}, "dielectric_response": {"method": "Perturbation theory in r²SCAN+rVV10 by our DFT code, on a shifted 2×2×2 mesh, with the ions' part from the harmonic modes at Γ. One soft mode can dominate that part in a cell.", "known_error": "These weren't themselves checked against measurements. In 356 oxide cells both constants were a median 2% above those of a method in VASP, whose static constant erred by about 25% against measured oxides. That one was 1.6 to 1.8 times too high for five of nine films with much La or Zr, and only 0.4 to 0.6 of the four highest measured constants, those of Nb₂O₅, SrTa₂O₆, LaLuO₃ and a bismuth borate.", "electronic_dielectric_constant": 4.08, "static_dielectric_constant": 14.4, "mean_born_charges_e": {"Ga": 3.03, "In": 3.33, "O": -2.06, "Sn": 3.99}}, "run_times": ["r²SCAN+rVV10 relaxation, perturbation theory with a field and Allen–Feldman sums in our DFT code (97 atoms): 586 s on 16 vCPUs (AMD EPYC)."]}